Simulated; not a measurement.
{"formula": "ScZr", "space_group": "C2/m", "property": "orbital make-up of the electronic states", "method": {"name": "r²SCAN, with Löwdin's projections of the states", "program": "our DFT code", "known_error": "In our tests on 61 crystals, our DFT code and VASP agreed within 0.05 eV on a centre and 1 point on a share nine times in ten, but another choice of orbitals often changes a share by 10 to 60% of itself, and typically moves a centre by 0.1 eV, or by 0.3 for an early metal's d and 0.7 for a metal's p."}, "notes": ["Our DFT code projects the states on free atoms' orbitals, made orthogonal by Löwdin's method, and our own script averages over energy, so counts and shares are approximate.", "A shell's centre is the mean energy of the middle 80% of its filled states, over all its element's atoms, and its marks are the means around their 10% and 90% points. Its count includes its share of the bonds, so a formally empty shell has one too.", "Energies are from the Fermi level, and states are counted down to −17 eV. A shell may have gaps between its marks, so its centre is a mean and needn't be a level. Weight in a distant band can pull a mark far out, and the centre too.", "Densities of states are of both spins, and are converged to about 5%, except beside narrow peaks and in dips. Those at the Fermi level are averaged over about 0.1 eV, so beside a steep edge they take in its tail.", "The rest of the states lies in shells that aren't named, such as most elements' outer s, or in no orbital, as between the atoms. Most metals' empty p shells aren't projected on, so their neighbours' counts and shares take in part of that weight.", "The d shell of Sc is wide enough to take in part of the neighbours' states, so its weight in the filled states and at the Fermi level can be too high."], "structure": {"cell": {"a": 11.628, "b": 3.27, "c": 5.721, "beta": 118.6}, "sites": [["Sc", "4i", 0.1245, 0, 0.4626], ["Zr", "4i", 0.376, 0, 0.0458]], "relaxed_in": "r²SCAN", "starting_structure": "a calculated one from the Open Quantum Materials Database"}, "values": {"filled_shells": {"Sc 3d": {"electrons_per_atom": 1.8, "centre_eV": -1.0, "lower_mark_eV": -2.2, "upper_mark_eV": -0.2}, "Zr 4d": {"electrons_per_atom": 3.2, "centre_eV": -1.13, "lower_mark_eV": -2.3, "upper_mark_eV": -0.2}}, "states_at_the_fermi_level_per_eV_per_atom": 1.2, "mean_states_per_eV_per_atom_in_ranges_from_the_fermi_level": {"−1.5 to 0 eV": 1.32, "−0.3 to 0 eV": 1.44, "0 to 0.3 eV": 0.91, "0 to 1.5 eV": 1.35}, "shares_at_the_fermi_level_percent": {"Sc 3d": 48, "Zr 4d": 38, "the rest": 13}, "states_at_the_fermi_level_per_eV_per_atom_of_its_element": {"Sc 3d": 1.16, "Zr 4d": 0.91}}, "ground_state": {"method": "r²SCAN", "program": "our DFT code", "energy_above_hull_meV_per_atom": 14, "magnetic_order": "none"}, "notes_on_the_results": {"notes": ["Within 1.5 eV of the Fermi level the density of states, per eV and atom and averaged over about 0.1 eV, is highest (2.01) at +1.20 eV. Within 1.5 eV of the Fermi level it is lowest (0.70) at +0.30 eV.", "The remaining notes are on the crystal's structure and ground state.", "An estimate puts this formula's other structure higher. It rests on a stored DFT result in VASP's r²SCAN, shifted by a fit to the scale of our DFT code's r²SCAN. Only the shift depends on a structure that a learned potential relaxed."]}, "run_times": {"this_property": ["Our DFT code, r²SCAN single point with density of states (4 atoms, 847 k-points, 5,733-point k-mesh for the density of states): 21 s on 16 vCPUs (AMD EPYC)."]}}